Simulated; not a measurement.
{"material": "amorphous SiO₂/largely crystalline HfO₂ with an oxide layer of 50% La and 50% Mg", "family": "dipole layers between amorphous silica and largely crystalline hafnia", "design": {"dopant": "La", "codopant": "Mg", "share": 50}, "added_cations_1e14_per_cm2": {"La": 3.63, "Mg": 3.63}, "method": "Learned potentials made this structure. NEP89 quenched the two films, and PET-MAD relaxed them, and then, with every mass set to 25 u, melted the middle of the stack at 5000 K, held it at 3200 K for 4.5 ps, cooled it to 1400 K in 9 ps and then to 100 K, and relaxed it. r²SCAN at 500 eV (PAW, Γ point, dipole correction) then relaxed it for up to 12 steps, towards 0.12 eV/Å. Atoms tagged 0 stayed where the potentials put them, and those tagged 2 moved as one body. The undoped stacks' and crystalline oxides' values were calculated beforehand in the DFT code, with the same PAW files. A threshold shift is the vacuum step of a blank, which is the same stack with a layer of HfO₂, less this stack's.", "check_against_measurements": "This method missed its check: for six elements, differences between mean shifts were 0.32 V off, where 0.25 was allowed and predicting no change gives 0.44. That supports a large change's direction, and not its size. The other quantities are unchecked.", "limits": "There is no silicon channel, gate metal or fixed charge, and the layer was put at the interface by hand. The potentials have no explicit long-range electrostatics. PET-MAD's energies favour large dipoles more than r²SCAN's do, so it probably exaggerates differences between layers. The slab's free faces can set its gap. The melt's height is fixed by an assumed volume for each oxide, which the added thickness mostly repeats.", "note": "This is one small glass. Its step scatters from glass to glass by 0.6 to 1.2 V, depending on the layer, so only the mean of many is a prediction. A state's shares are as the DFT code divides it among the atoms, and another division would give other shares.", "zero_of_the_shifts": "The blank only adds HfO₂ to HfO₂, which should shift nothing, yet its vacuum step lies 0.26 ± 0.05 V from that of the stack with no layer, for an unknown cause. So the zero of these shifts is unsure by about that much, and those from the blank were mostly more negative than the measured ones.", "threshold_shift_of_all_cells_V": {"mean": -0.512, "standard_error": 0.077, "cells": 128, "mean_from_the_stack_with_no_layer": -0.247}, "r2SCAN": {"vacuum_step_hafnia_less_silica_eV": -0.749, "slab_gap_eV": 4.324, "highest_filled_state_shares": {"Si": 0.0, "O": 0.95, "Hf": 0.05, "La": 0.0, "Mg": 0.0}, "lowest_empty_state_shares": {"Si": 0.05, "O": 0.55, "Hf": 0.17, "La": 0.2, "Mg": 0.04}, "threshold_shift_V": -0.945, "largest_force_left_eV_per_angstrom": 0.062, "dopants": {"La": {"effective_coordination_number": 5.1, "oxygen_bond_angstrom": 2.418, "share_of_its_oxygens_on_Si": 0.53, "share_of_its_oxygens_on_Hf": 0.53}, "Mg": {"effective_coordination_number": 4.52, "oxygen_bond_angstrom": 2.034, "share_of_its_oxygens_on_Si": 0.56, "share_of_its_oxygens_on_Hf": 0.39}}, "Si_O_Si_bridges": 41, "oxygens_on_one_Si": 14, "O_O_bonds": 0}, "structure_from_the_learned_potentials": {"cell_angstrom": [10.5, 10.5, 29.0], "elements": "Si O O O O O Si O O O O O Si Si O Si O O O Si O O O Si O Si Si Si O O Si Si O Si Si Si O O O Si Si O Si O O Si O O O O O Si O Si O O O O Si O Si O Si O O O O O O O O O O O O O O O Hf Hf O O O O O Hf Hf Hf Hf O O O O O O O Hf O Hf Hf O Hf O Hf Hf O O O O O Hf O O O O O O Hf O O O Hf O O Hf Hf O Hf O O Hf O Hf Hf O Hf O O O O O O Hf Hf O O O O La Mg O La La O Mg Mg La O O Mg O O", "tags": "110111110011111110000100100001110110001000001000001010101010001011100111111222121221212111212211212222212221112112122112121111122212212211122211111111111111111111", "positions_angstrom": [[10.346, 3.37, 12.117], [9.823, 4.495, 11.057], [5.498, 1.942, 7.889], [5.749, 7.046, 11.062], [9.104, 2.291, 12.409], [3.642, 8.13, 9.928], [2.653, 6.892, 9.555], [3.877, 3.288, 14.946], [8.62, 5.064, 6.79], [3.021, 6.167, 8.096], [3.233, 1.151, 12.47], [7.412, 3.511, 10.8], [5.081, 8.45, 10.632], [7.498, 2.554, 12.115], [4.876, 5.554, 12.84], [10.151, 3.728, 15.141], [7.657, 5.708, 12.04], [2.45, 4.68, 5.887], [6.457, 4.384, 8.118], [3.416, 8.642, 6.351], [3.221, 0.674, 7.529], [8.199, 5.749, 9.388], [1.993, 8.897, 7.147], [6.089, 3.212, 7.067], [10.298, 4.133, 13.558], [8.752, 9.887, 7.412], [2.376, 6.126, 6.581], [6.188, 8.374, 7.902], [5.011, 3.895, 6.064], [3.789, 3.603, 11.598], [3.461, 5.083, 12.15], [2.842, 2.288, 11.415], [9.232, 0.253, 6.112], [8.28, 4.904, 10.762], [10.354, 9.629, 13.811], [0.744, 7.982, 7.673], [3.233, 3.182, 7.882], [9.786, 8.64, 7.584], [1.162, 7.518, 9.218], [7.53, 5.58, 7.906], [8.826, 3.444, 6.691], [0.48, 1.343, 7.73], [0.002, 1.269, 6.17], [3.533, 9.895, 5.32], [2.801, 5.923, 10.894], [3.462, 3.5, 6.283], [7.404, 2.807, 6.22], [4.726, 8.61, 7.284], [8.807, 0.345, 8.731], [3.287, 2.171, 5.376], [6.499, 7.332, 13.718], [3.953, 1.818, 8.431], [1.35, 2.854, 11.756], [2.821, 0.724, 5.923], [2.477, 5.027, 13.46], [9.991, 2.781, 5.763], [7.038, 1.031, 11.766], [9.069, 2.975, 8.233], [6.239, 6.388, 12.443], [6.768, 6.92, 7.484], [9.789, 1.638, 8.79], [0.836, 6.633, 6.743], [2.637, 4.324, 14.95], [7.237, 9.408, 7.238], [3.504, 1.677, 9.989], [10.214, 1.653, 10.289], [0.614, 0.477, 14.311], [3.229, 7.18, 5.67], [1.272, 0.677, 5.409], [9.421, 9.242, 15.119], [6.659, 3.12, 13.342], [6.105, 8.877, 9.434], [1.335, 3.968, 18.457], [9.42, 5.488, 19.869], [6.186, 9.766, 18.498], [10.093, 5.427, 23.63], [2.036, 5.432, 23.67], [7.604, 3.684, 21.862], [5.782, 2.78, 15.088], [0.888, 0.177, 23.25], [1.409, 6.808, 18.444], [10.13, 3.676, 21.673], [2.037, 8.926, 23.67], [8.784, 0.266, 17.833], [4.838, 5.438, 23.612], [10.254, 0.261, 19.406], [3.468, 8.931, 22.135], [10.203, 3.593, 19.574], [2.858, 5.421, 18.154], [3.629, 9.098, 19.999], [4.839, 1.938, 23.613], [3.886, 7.184, 17.829], [10.13, 7.178, 21.674], [4.879, 7.183, 21.653], [0.966, 1.882, 19.908], [6.31, 1.713, 16.74], [8.721, 5.434, 22.158], [0.836, 0.884, 17.636], [8.721, 1.934, 22.157], [0.888, 7.179, 23.252], [7.606, 7.186, 21.862], [6.129, 0.186, 23.245], [4.838, 8.936, 23.609], [2.617, 8.712, 18.199], [0.89, 3.678, 23.252], [2.35, 0.178, 21.852], [4.878, 3.682, 21.657], [3.633, 1.928, 19.984], [6.981, 6.859, 17.52], [3.75, 5.186, 19.933], [6.131, 3.685, 23.245], [9.473, 7.568, 17.655], [6.152, 1.793, 19.662], [7.278, 5.436, 23.674], [8.914, 1.896, 19.998], [2.353, 3.682, 21.855], [10.093, 8.935, 23.629], [7.787, 8.78, 17.79], [6.652, 4.065, 18.552], [2.04, 1.928, 23.67], [3.608, 0.268, 17.87], [6.131, 7.186, 23.242], [6.547, 4.58, 15.841], [6.935, 9.171, 16.064], [4.819, 0.148, 19.584], [7.85, 5.086, 17.203], [0.96, 9.125, 19.402], [3.47, 1.931, 22.138], [7.281, 1.938, 23.68], [7.602, 0.188, 21.863], [5.009, 3.568, 19.554], [7.278, 8.937, 23.676], [3.469, 5.433, 22.137], [2.293, 2.052, 18.383], [2.35, 7.181, 21.85], [8.72, 8.937, 22.156], [8.891, 8.939, 19.88], [1.288, 3.588, 15.495], [3.808, 3.506, 17.896], [4.877, 0.184, 21.656], [10.098, 1.928, 23.626], [10.129, 0.175, 21.671], [10.251, 7.376, 19.517], [7.585, 1.99, 18.294], [8.985, 3.457, 17.986], [1.765, 8.881, 16.412], [5.075, 9.434, 11.892], [1.013, 8.491, 13.694], [0.415, 7.251, 15.743], [5.136, 0.812, 12.318], [4.376, 8.992, 15.478], [2.798, 10.076, 14.332], [5.192, 6.961, 15.84], [5.475, 0.814, 14.358], [8.988, 0.524, 11.215], [5.393, 10.395, 16.485], [7.176, 9.538, 13.847], [2.891, 5.567, 15.994], [9.335, 2.418, 15.512], [10.096, 0.717, 16.089], [9.298, 9.743, 12.585], [9.544, 5.091, 15.896]]}, "structure_after_r2SCAN": {"cell_angstrom": [10.5, 10.5, 29.0], "elements": "Si O O O O O Si O O O O O Si Si O Si O O O Si O O O Si O Si Si Si O O Si Si O Si Si Si O O O Si Si O Si O O Si O O O O O Si O Si O O O O Si O Si O Si O O O O O O O O O O O O O O O Hf Hf O O O O O Hf Hf Hf Hf O O O O O O O Hf O Hf Hf O Hf O Hf Hf O O O O O Hf O O O O O O Hf O O O Hf O O Hf Hf O Hf O O Hf O Hf Hf O Hf O O O O O O Hf Hf O O O O La Mg O La La O Mg Mg La O O Mg O O", "tags": "110111110011111110000100100001110110001000001000001010101010001011100111111222121221212111212211212222212221112112122112121111122212212211122211111111111111111111", "positions_angstrom": [[10.372, 3.002, 11.84], [9.854, 4.242, 10.884], [5.498, 1.942, 7.889], [5.83, 6.909, 10.918], [9.049, 2.034, 12.296], [3.647, 8.069, 9.937], [2.631, 6.863, 9.55], [4.02, 3.081, 14.716], [8.62, 5.064, 6.79], [3.021, 6.167, 8.096], [3.412, 1.083, 12.448], [7.472, 3.254, 10.551], [5.105, 8.327, 10.614], [7.495, 2.279, 11.854], [4.864, 5.49, 12.734], [10.286, 3.376, 14.875], [7.626, 5.366, 11.919], [2.45, 4.68, 5.887], [6.457, 4.384, 8.118], [3.416, 8.642, 6.351], [3.221, 0.674, 7.529], [8.242, 5.68, 9.362], [1.993, 8.897, 7.147], [6.089, 3.212, 7.067], [10.4, 3.766, 13.304], [8.752, 9.887, 7.412], [2.376, 6.126, 6.581], [6.188, 8.374, 7.902], [5.011, 3.895, 6.064], [3.85, 3.538, 11.41], [3.467, 4.971, 12.028], [2.969, 2.169, 11.373], [9.232, 0.253, 6.112], [8.318, 4.664, 10.625], [10.535, 9.301, 13.5], [0.744, 7.982, 7.673], [3.233, 3.182, 7.882], [9.786, 8.64, 7.584], [1.155, 7.526, 9.216], [7.53, 5.58, 7.906], [8.826, 3.444, 6.691], [0.48, 1.343, 7.73], [0.002, 1.269, 6.17], [3.533, 9.895, 5.32], [2.767, 5.859, 10.841], [3.462, 3.5, 6.283], [7.404, 2.807, 6.22], [4.726, 8.61, 7.284], [8.807, 0.345, 8.731], [3.287, 2.171, 5.376], [6.67, 7.116, 13.529], [3.953, 1.818, 8.431], [1.452, 2.631, 11.603], [2.821, 0.724, 5.923], [2.485, 4.811, 13.311], [9.991, 2.781, 5.763], [7.09, 0.743, 11.468], [9.069, 2.975, 8.233], [6.286, 6.188, 12.284], [6.768, 6.92, 7.484], [9.789, 1.638, 8.79], [0.836, 6.633, 6.743], [2.733, 4.048, 14.752], [7.237, 9.408, 7.238], [3.578, 1.531, 9.958], [10.217, 1.644, 10.295], [0.824, 0.136, 13.984], [3.229, 7.18, 5.67], [1.272, 0.677, 5.409], [9.609, 8.933, 14.816], [6.498, 2.764, 13.0], [6.104, 8.861, 9.437], [1.551, 3.694, 18.201], [9.617, 5.187, 19.579], [6.382, 9.451, 18.246], [10.328, 5.132, 23.326], [2.271, 5.138, 23.366], [7.839, 3.39, 21.558], [5.899, 2.537, 14.902], [1.123, -0.118, 22.946], [1.613, 6.523, 18.187], [10.365, 3.381, 21.369], [2.272, 8.631, 23.366], [8.99, -0.048, 17.546], [5.072, 5.144, 23.307], [10.473, -0.03, 19.101], [3.703, 8.636, 21.831], [10.413, 3.301, 19.281], [3.057, 5.144, 17.912], [3.829, 8.817, 19.689], [5.074, 1.643, 23.309], [4.078, 6.893, 17.571], [10.365, 6.884, 21.37], [5.114, 6.888, 21.349], [1.188, 1.583, 19.61], [6.488, 1.457, 16.512], [8.956, 5.139, 21.854], [1.043, 0.599, 17.34], [8.955, 1.64, 21.853], [1.123, 6.884, 22.948], [7.841, 6.891, 21.558], [6.364, -0.108, 22.941], [5.073, 8.641, 23.305], [2.819, 8.436, 17.892], [1.124, 3.383, 22.948], [2.585, -0.116, 21.548], [5.113, 3.387, 21.353], [3.844, 1.654, 19.682], [7.145, 6.568, 17.267], [3.983, 4.894, 19.66], [6.365, 3.39, 22.941], [9.638, 7.186, 17.362], [6.365, 1.5, 19.354], [7.513, 5.141, 23.37], [9.136, 1.599, 19.7], [2.587, 3.387, 21.551], [10.328, 8.64, 23.325], [7.975, 8.473, 17.552], [6.888, 3.784, 18.284], [2.274, 1.633, 23.365], [3.804, -0.007, 17.573], [6.365, 6.891, 22.938], [6.771, 4.286, 15.576], [7.124, 8.883, 15.829], [5.015, -0.13, 19.287], [8.074, 4.82, 16.959], [1.152, 8.834, 19.08], [3.704, 1.636, 21.834], [7.515, 1.643, 23.376], [7.837, -0.107, 21.559], [5.235, 3.274, 19.256], [7.512, 8.643, 23.371], [3.703, 5.139, 21.833], [2.498, 1.778, 18.087], [2.584, 6.886, 21.546], [8.955, 8.642, 21.852], [9.099, 8.635, 19.578], [1.42, 3.239, 15.263], [4.034, 3.234, 17.6], [5.112, -0.11, 21.352], [10.332, 1.633, 23.322], [10.363, -0.12, 21.366], [10.452, 7.073, 19.215], [7.816, 1.694, 18.0], [9.205, 3.169, 17.7], [1.912, 8.563, 16.114], [5.058, 9.236, 11.93], [1.169, 8.14, 13.354], [0.601, 6.905, 15.449], [5.276, 0.669, 12.26], [4.526, 8.693, 15.285], [3.001, 9.658, 13.986], [5.396, 6.678, 15.626], [5.655, 0.526, 14.236], [9.008, 0.267, 11.008], [5.57, 10.131, 16.214], [7.359, 9.306, 13.652], [2.966, 5.296, 15.781], [9.481, 2.059, 15.266], [10.318, 0.369, 15.788], [9.458, 9.457, 12.292], [9.713, 4.759, 15.616]]}, "run_times": ["melt and quench of 2 cells with the learned potential PET-MAD, 64 runs (162 atoms): 2,331 to 4,431 s each on 4 vCPUs (AMD EPYC, Intel Xeon).", "r²SCAN relaxation, 128 runs (162 atoms): 132 to 919 s each on 16 vCPUs (AMD EPYC, Intel Xeon).", "HSE06 single point, 4 runs (162 atoms): 407 to 680 s each on 16 vCPUs (AMD EPYC, Intel Xeon)."]}